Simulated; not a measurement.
{"film": "Ni", "face": "Ni(111)", "precursor": "NiCp2", "co_reactants": ["(CH3)2NNH2"], "abbreviations": {"CpH": "cyclopentadiene, C5H6", "Cp": "cyclopentadienyl, C5H5"}, "about": "A calculated cycle of thermal atomic layer deposition (ALD), in growth on one face of the film itself, so it says nothing of nucleation on another material. Its values are calculated, and use a measurement only where they say so. The precursor and the process may never have been tried, and volatility wasn't calculated. * marks an adsorbed species, (g) a gas and (s) a solid. Formulas show which atoms are joined, and no multiple bonds.", "caveat": "In rev-vdW-DF2's tests of this slab with Cl, CO and an adatom, a finer k-mesh than the energies' moved an energy of adsorption by up to 0.01 eV (0.8%), a wider cell (where the site was the same) by 0.007 eV (0.4%), and more held layers by 0.01 eV (0.6%), where the percentages are of those energies' mean size. r²SCAN+rVV10 makes the clean slab a stronger magnet than rev-vdW-DF2 does (0.81 μB an atom against 0.65), and can stand apart on it: counted from CH₄ and H₂, it puts a C atom 0.48 eV higher, against at most 0.13 on the pure metals without spin.", "series": ["Thermal ALD on Ni(111) with (CH3)2NNH2, in which the metal's precursor changes", "Thermal ALD on Ni(111) from NiCp2, in which the co-reactant changes", "Thermal ALD from NiCp2 and (CH3)2NNH2, in which the film or its face changes"], "conditions": "NiCp2 at 10 Pa for 2 s, then (CH3)2NNH2 at 100 Pa for 10 s, each followed by 5 s in vacuum.", "method": {"slab": "The slab was cut from the crystal at rev-vdW-DF2's lattice (a = 3.497 Å), and is 6.1 Å thick, with its lowest 50% of atoms held. It's a magnet in rev-vdW-DF2, with up to 0.7 μB on an atom, and the learned potentials that proposed its structures take no spin.", "dft": "Plane-wave PAW DFT in our DFT code. Each adsorbed fragment and each step was calculated alone on a slab about 11 to 14 Å wide. Learned potentials proposed poses and paths, and rev-vdW-DF2 gave the structures and the adsorbates' harmonic vibrations. r²SCAN+rVV10, optB88-vdW and RPBE are single points on those. optB88-vdW is close kin to rev-vdW-DF2, so their agreement shows little. RPBE has no dispersion, and can leave a molecule unbound on those structures, which acts as a false barrier to its landing, so its kinetics means little for bulky precursors.", "network": "The steps were listed by rule: the loss of each ligand, the scissions of small fragments, chosen transfers of H and of ligands, and the ways to volatile products. A step outside that list may be faster. A metal complex or silane that any of our cycles doses is taken only in the pose in which it lands, even where a step makes it on the face. Some have a form that is lower by 0.2 to about 2 eV, so such a step can be far too slow. A larger ligand breaks down only by the one or two routes that a rough search with the learned potential PET-MAD found easiest, and takes H in one order. That choice matters: for one Ru precursor, adding other cycles' carbon fragments cut the growth 7 to 600 times, and the precursor's own deposition thousands of times.", "rates": "Harmonic transition-state theory, on the adsorbates' own modes less a saddle's lowest, with those under 50 cm⁻¹ raised to that, and ideal gases with their full entropy. There's no tunnelling, and equivalent paths count once. Diffusion and a molecule's landing in its adsorbed state are assumed to have no barrier. An atom joins or leaves a solid, with no barrier, as a bare adatom. On a flat face a lone one usually lies well above the solid, so the last ligand may leave more easily at a real step or island. A metal atom can also do so with one of the face's O, as at a kink, and in a further run with one halogen. Either can give etching, which may or may not be real. Where DFT's layers of a compound film's own elements, or of Al or Zn, gather into islands, atoms also pass straight between those and the solids, which can speed etching as well as growth, though a step's values are a lone adatom's. Other atoms first have to leave theirs.", "simulation": "Our own mean-field rate equations, with 15 sites a nm² and nothing fitted to measurements, ran from the clean face for up to 100 cycles. Residues can go on building up for thousands, so even a growth that isn't marked as still changing may later fall, or stop. By-products never return, one with a metal, Si or B but no C or H leaves no faster than its vapour pressure in that functional allows (where it isn't also a reactant, and the calculated solids and 100 Pa of O2 can make it up; RPBE's is often many powers of ten above the others', and can give false etching), and the face keeps its structure. In a cycle, residues stay on top and block the face, and a solid that their chemical potentials favour is only noted. The precursor was also run by itself, on the steps that all its cycles on this face share, and once more with its metal's carbides, nitrides, oxides and phosphides free to grow and one atomic layer of the film within reach. Any carbon of its own can also become graphite, with no barrier, in a third such run, and in no other. In those three its own O, and its N except on a nitride, are crowded as its other fragments are. No other solid has a surface of its own, so the model can miss the growth of an oxide that ends a real window. The cycles ended sooner only where they repeated exactly, or were very slow to integrate. Any others are marked as still changing if their deposit varied by over 5% plus 0.005 atoms a nm² in the last 30, unless they swing. A swing's mean can depend on the time steps. Bare foreign adatoms that are under 1e-20 a site name no solid, unless the face also holds islands of them, or bare carbon chains.", "crowding": "A fragment's binding weakens as in DFT's layers of it, or of one with the same two or more atoms other than H, and steeply beyond the densest, which a small cell can make too sharp for a large ligand. Any other, and NH3, is raised by the layer's spreading pressure times its van der Waals footprint, and if it's volatile by at most its binding. Any attraction in DFT's layers is left out, unless single atoms gather into islands. A gas with a calculated vapour pressure counts as volatile above 1e-4 Pa, a sharp switch that can itself start or stop the growth. Only this cycle's own layers lend their curves, so another cycle on this face may crowd the same fragment differently. A molecule that may lie on top of the layer takes almost no room, so one that evaporates slowly can pile up past a layer. A metal complex's saddle is raised as its reactants are, and any other by the mean of its two sides. There are no hydrogen bonds between unlike species, so NH3 and H2O are hindered too much. In 5678 of our rev-vdW-DF2 calculations of a fragment or a saddle in a layer of another, made after this rule was chosen, the mean rise was 0.52 eV, and 0.80 eV by this rule, whose mean error was 0.50 eV (77% of the rises' mean size). 40% of those layers were of O, CO, Cl or F, and 75% on pure metals. A full layer can jam, since a step's products need their whole size in it, which can give a false lack of growth. Growth can be very sensitive to those sizes: making one residue 7% smaller cut one cycle's a hundredfold, and giving fragments that differ only in H their own sizes, in place of one, moved some onsets by over 200 K, in several functionals alike. The model also assumes that H crowds only H, that bare metal atoms crowd only each other, that a co-reactant's own O, N, halogen, Si, B, Al or Zn species crowd only each other (but for O beside a halide or oxide precursor), and that all the rest crowd each other. In DFT's layers those groups do crowd each other. The assumption stands in for a real layer's defects and for reactions on top of it, so the groups' amounts can add up to more than a real face holds. One further run has a single group. Where a layer was calculated in two cells, and its lone fragment binds more strongly in the wider one than in the narrower, that gain is left out, as is any smaller repulsion."}, "checks_against_measurements": ["This model missed our pass mark against published processes (70% of each outcome right, and temperatures within 50 K, better than guessing their median and 75% in order). So did an earlier version, whose cases guided its changes. It ran at its own doses, on flat faces, and is fitted to no case, but wasn't built blind to any. Growth counted, self-limited or not, at any temperature that the paper tried, unless one foreign solid stayed favoured. The figures are rev-vdW-DF2's. Its new cases are too few for a pass. Of 6 processes that grew the metal, it grew it in 3, but all of those are just old cases with one more dose. In 6 that grew an oxide or a nitride, it grew no metal, but nothing else either. For 7 precursors, its temperatures of decomposition were a mean 219 K from the published ones (42% of the absolute temperature; +162 K with its sign), or 120 K (23%; +40 K) if their carbon can become graphite, against 85 K for guessing their median. Many of the published ones are only upper bounds, and one is disputed. On the old cases, which are no test of the changes, it grew the metal in 19 of the 24 that did (RPBE in 4, and rev-vdW-DF2 in 2 if every adsorbate crowds every other), and wrongly in 3 of the 11 that didn't. It was off by 78 K (16%; +58 K) in 18 lowest reported temperatures of growth, against 47 K for guessing, and by 267 K (50%; +255 K) in 8 of decomposition, or 126 K (24%; +37 K) with graphite, against 86 K. Temperatures outside 50 to 650 °C count as those ends, and without graphite 9 of the 15 precursors didn't decompose below 650 °C. Most of the processes that grew the metal burn the ligands of Ru, Rh or Ir, and none confirms the model's growth from a chloride, or of a silicide or an aluminide.", "The model also missed our pass mark on published processes for Co, Cu, Ni, Pt, W and four nitrides, with no silicide or aluminide among them. They were listed beforehand, but the model was then changed after runs on closely related cycles, and a few weren't calculated. In rev-vdW-DF2 it grew the metal in 13 of 15 that did (7 if every adsorbate crowds every other, and 4 in RPBE), though two of those were only a Cu precursor's own decomposition. The count stayed at 13 until more of nitrogen's steps were added, which made it 14, but that came after these results had been seen, so the gain is no test. It grew the metal in just 2 of 12 more that had been set aside as poorer tests. It grew a conducting nitride in 2 of 10 that did, and only from 450 °C. Of 28 that gave an oxide, another nitride or nothing, it wrongly grew the conductor in 11 (4 with that crowding), and nothing in 14. With O₂ or O₃ as the only co-reactant, all 12 processes of Co, Cu, Ni and W really gave oxides, but it gave the metal in 7. It was off by a mean 122 K (23% of the absolute temperature; +89 K with its sign) in 11 lowest reported temperatures of growth, most of all on the nitrides, against 79 K for guessing their median. In 11 temperatures of decomposition, many only bounds and none on Cu or Ni, it was off by 264 K (51%; +264 K), or 135 K (26%; +84 K) with graphite, against 66 K. Those figures count as 650 °C the 2 that didn't grow below that, and the 7 that didn't decompose (1 with graphite).", "Against the tabulated enthalpies of 26 whole reactions of 12 precursors (halides, carbonyls and RuO₄), for each molecule of precursor, the mean absolute error was 1.57 eV (47% of the mean size) in rev-vdW-DF2, 1.59 (47%) in r²SCAN+rVV10, 1.94 (57%) in optB88-vdW and 1.76 (52%) in RPBE. Every one was too far uphill in every method, so the methods' spread doesn't show this error. VASP repeated three of them in all but RPBE, and was a further 0.05 to 0.36 eV uphill (2% to 13% of the error). In rev-vdW-DF2, 93 differences between them of over 0.3 eV (5.1 on average) were 15% off, and 95% had the right sign. So rev-vdW-DF2 missed our pass mark (0.5 eV and 15%). For 3 that burn two precursors' ligands, the mean absolute error was 5.53 eV (8.9% of the mean size) in rev-vdW-DF2, 4.46 (7.1%) in r²SCAN+rVV10, 5.67 (9.1%) in optB88-vdW and 4.88 (7.8%) in RPBE. So rev-vdW-DF2 missed our pass mark (the same).", "Against 15 barriers of small molecules on Ru, Rh, Ir and NiAl, derived from measurements (three are those of functionals that match molecular beams, one of them RPBE), the mean absolute error was 0.41 eV (46% of the mean size) in rev-vdW-DF2, 0.50 (55%) in r²SCAN+rVV10, 0.35 (39%) in optB88-vdW and 0.16 (18%) in RPBE. On average rev-vdW-DF2 put the 7 from the gas 0.56 eV (77%) too low, the 5 splittings on the surface 0.29 eV (31%) too low and the 3 recombinations 0.28 eV (22%) too high. In rev-vdW-DF2, 29 differences between them of over 0.2 eV (0.87 on average) were 58% off, and 86% had the right sign. So rev-vdW-DF2 missed our pass mark (0.2 eV and 25%, with differences under 50% off and 85% right in sign). RPBE met it. Trends between faces are barely tested. No measured case had a halogen, a precursor or a large ligand, or was on Mo or a silicide.", "Against 9 binding energies of H, O and small molecules on Ru, Rh and Ir, derived from measurements, the mean absolute error was 0.33 eV (29% of the mean size) in rev-vdW-DF2, 0.49 (43%) in r²SCAN+rVV10, 0.33 (29%) in optB88-vdW and 0.29 (25%) in RPBE. In rev-vdW-DF2, all of them were too strong. RPBE's error is mostly that of NH₃ and two alkanes, which it binds too weakly or not at all. In rev-vdW-DF2, 7 differences between them of over 0.2 eV (0.61 on average) were 25% off, and 100% had the right sign. So rev-vdW-DF2 missed our pass mark (0.2 eV and 25%, with differences under 50% off and 85% right in sign). Trends between faces are barely tested. No measured case had a halogen, a precursor or a large ligand, or was on Mo or a compound."], "this_network": {"fragments": 85, "steps": {"with a saddle": 123, "with no saddle on their lowest proposed path": 1, "with an estimated top": 2}, "layers": 13}, "how_steps_are_given": "Each functional's list is the reaction energy and the barrier (electronic, in eV), and log10 of the rate constant per second at 200, 300 and 400 °C. All are for the bare face, and count from reactants that lie apart, so crowding changes them. A rate is the constant times each reactant's coverage, and a landing's is for one site at its dose's pressure. The bonds and the prefactor are rev-vdW-DF2's, and the prefactor goes with the electronic barrier at 300 °C. The lists of fastest steps rank only scissions, chosen transfers and desorption, and not additions or most other reverse steps, which may be faster.", "cycle": {"simulation": "rev-vdW-DF2's at 400 °C", "outcome": "no growth of Ni, with solid C favoured", "route": "A closed route for one unit of film, which doesn't run at any useful rate. It's pieced together from the commonest steps in any of that simulation's cycles, with a preference for taking up a co-reactant and for ordinary by-products.", "net": {"reaction": "NiCp2(g) + 1/3 (CH3)2NNH2(g) → Ni(s) + 2 CpH(g) + 2/3 HCN(g)", "electronic energy, and free energy at 200, 300 and 400 °C with each gas at 1 bar, in eV": {"rev-vdW-DF2": [0.1, -1.02, -1.22, -1.43], "r²SCAN+rVV10": [0.6, -0.51, -0.72, -0.92], "optB88-vdW": [0.02, -1.1, -1.3, -1.5], "RPBE": [-0.12, -1.24, -1.44, -1.65]}, "agreement": "The functionals agree on the sign at 300 °C, where they differ by up to 0.72 eV, or 62% of its mean size.", "by_other_methods": {"about": "Enthalpy at 298 K, partly from measurement. The gases and the solid's free atoms are in each method, in Gaussians, with rev-vdW-DF2's vibrations. The atoms condense by their elements' measured enthalpies of sublimation (CRC Handbook, 2000), and a compound forms from its elements in rev-vdW-DF2. It has no spin–orbit coupling, whose lowering of a heavy atom would put deposition further downhill. No rate or simulation uses it. Against the tabulated enthalpies of 12 reductions of gaseous halides and oxides by H₂, the mean absolute error was 0.46 eV (20% of the mean size) in ωB97M-V, 0.55 (23%) in ωB97M(2) and 0.35 (15%) in CCSD(T). So ωB97M-V missed our pass mark (0.5 eV and 15%). On the 26 reactions by which the slabs' methods were checked, the mean absolute error was 0.72 eV (21% of the mean size) in ωB97M-V, 0.85 (25%) in ωB97M(2) and 0.32 (9.4%) in CCSD(T). On the 3 that burn ligands, the mean absolute error was 1.68 eV (2.7% of the mean size) in ωB97M-V, 1.68 (2.7%) in ωB97M(2) and 0.32 (2.1%) in CCSD(T) (on the 1 that gave a value). No scored case had Rh or Ir. The double hybrid ωB97M(2) can break down on Ni and Co complexes: it gives 4.0 eV for Ni(CO)4 → Ni + 4 CO, over twice CCSD(T)'s 1.9. No scored case had Co.", "enthalpy_at_25_°C_eV": {"CCSD(T)": 0.5, "ωB97M-V": -0.04, "ωB97M(2)": 0.85}}}, "doses": [{"dose": "NiCp2", "sum": "NiCp2(g) + CCHCHC* → Ni(s) + 2 CpH(g) + 2 C2*", "steps": [{"step": "NiCp2(g) → NiCp2*", "rev-vdW-DF2": [-1.74, 0.0, 3.8, 3.7, 3.7], "r²SCAN+rVV10": [-1.64, 0.0, 3.8, 3.7, 3.7], "optB88-vdW": [-1.64, 0.0, 3.8, 3.7, 3.7], "RPBE": [0.05, 0.05, -1.2, -1.0, -0.8]}, {"step": "NiCp2* → Ni(Cp)* + (Cp)*", "note": "Its top isn't a converged saddle, but is held where a learned potential's was.", "rev-vdW-DF2": [-1.81, 0.5, 7.1, 7.9, 8.4], "r²SCAN+rVV10": [-1.78, 0.47, 7.4, 8.1, 8.7], "optB88-vdW": [-1.85, 0.55, 6.5, 7.4, 8.0], "RPBE": [-1.52, 0.67, 5.3, 6.4, 7.2], "log10_prefactor": 12.2}, {"step": "Ni(Cp)* → Ni* + (Cp)*", "rev-vdW-DF2": [0.13, 0.41, 8.2, 8.8, 9.2], "r²SCAN+rVV10": [0.18, 0.49, 7.2, 8.0, 8.6], "optB88-vdW": [0.22, 0.5, 7.1, 7.9, 8.5], "RPBE": [0.79, 1.14, 0.3, 2.3, 3.7], "bonds_at_the_saddle": "Ni–C 2.63 Å", "log10_prefactor": 12.3}, {"step": "CCHCHC* → 2 CHC*", "rev-vdW-DF2": [0.29, 1.38, -0.5, 2.0, 3.8], "r²SCAN+rVV10": [0.21, 1.32, 0.2, 2.5, 4.2], "optB88-vdW": [0.34, 1.45, -1.2, 1.4, 3.3], "RPBE": [0.37, 1.49, -1.6, 1.1, 3.0], "bonds_at_the_saddle": "C–C 1.98 Å", "log10_prefactor": 14.2}, {"step": "CHC* → C2* + H*", "times": "2", "rev-vdW-DF2": [0.51, 1.3, 1.0, 3.1, 4.7], "r²SCAN+rVV10": [0.42, 1.28, 1.2, 3.3, 4.8], "optB88-vdW": [0.53, 1.35, 0.4, 2.6, 4.2], "RPBE": [0.57, 1.35, 0.4, 2.7, 4.3], "bonds_at_the_saddle": "C–H 1.46 Å", "log10_prefactor": 14.5}, {"step": "(Cp)* + H* → CpH*", "times": "2", "rev-vdW-DF2": [0.65, 0.91, 3.4, 5.1, 6.3], "r²SCAN+rVV10": [0.73, 0.94, 3.2, 4.9, 6.1], "optB88-vdW": [0.58, 0.95, 3.0, 4.8, 6.0], "RPBE": [0.52, 0.9, 3.5, 5.2, 6.4], "bonds_at_the_saddle": "C–H 1.42 Å", "log10_prefactor": 13.1}, {"step": "CpH* → CpH(g)", "times": "2", "rev-vdW-DF2": [1.73, 1.73, -0.6, 2.6, 4.7], "r²SCAN+rVV10": [1.86, 1.86, -1.9, 1.4, 3.8], "optB88-vdW": [1.64, 1.64, 0.4, 3.3, 5.4], "RPBE": [0.25, 0.25, 13.0, 13.1, 13.1], "log10_prefactor": 17.7}, {"step": "Ni* → Ni(s)", "reaction_energy_eV": {"rev-vdW-DF2": -1.17, "r²SCAN+rVV10": -1.26, "optB88-vdW": -1.11, "RPBE": -1.05}}]}, {"dose": "(CH3)2NNH2", "sum": "1/3 (CH3)2NNH2(g) + 2 C2* → CCHCHC* + 2/3 HCN(g)", "steps": [{"step": "(CH3)2NNH2(g) → (CH3)2NNH2*", "times": "1/3", "rev-vdW-DF2": [-1.42, 0.0, 5.0, 5.0, 4.9], "r²SCAN+rVV10": [-1.64, 0.0, 5.0, 5.0, 4.9], "optB88-vdW": [-1.47, 0.0, 5.0, 5.0, 4.9], "RPBE": [-0.17, 0.0, 1.2, 1.1, 1.1]}, {"step": "(CH3)2NNH2* → CH3N(CH2)NH2* + H*", "times": "1/3", "rev-vdW-DF2": [-0.1, 0.77, 6.6, 7.7, 8.6], "r²SCAN+rVV10": [-0.17, 0.9, 5.2, 6.6, 7.6], "optB88-vdW": [-0.01, 0.85, 5.7, 7.0, 8.0], "RPBE": [0.12, 0.79, 6.3, 7.5, 8.4], "bonds_at_the_saddle": "C–H 1.57 Å", "log10_prefactor": 14.5}, {"step": "CH3N(CH2)NH2* → CH3N(CH)NH2* + H*", "times": "1/3", "rev-vdW-DF2": [-0.13, 0.59, 8.2, 9.0, 9.7], "r²SCAN+rVV10": [0.07, 0.65, 7.6, 8.6, 9.3], "optB88-vdW": [-0.06, 0.69, 7.1, 8.2, 8.9], "RPBE": [-0.24, 0.71, 6.9, 8.0, 8.7], "bonds_at_the_saddle": "C–H 1.66 Å", "log10_prefactor": 14.2}, {"step": "CH3N(CH)NH2* → CH3NCH* + NH2*", "times": "1/3", "rev-vdW-DF2": [-1.4, 0.33, 9.8, 10.3, 10.6], "r²SCAN+rVV10": [-1.59, 0.26, 10.5, 10.8, 11.1], "optB88-vdW": [-1.41, 0.3, 10.1, 10.6, 10.9], "RPBE": [-1.19, 0.52, 7.7, 8.6, 9.2], "bonds_at_the_saddle": "N–N 1.87 Å", "log10_prefactor": 13.1}, {"step": "CH3NCH* → CH3NC* + H*", "times": "1/3", "rev-vdW-DF2": [-0.2, 0.76, 6.9, 8.1, 9.0], "r²SCAN+rVV10": [-0.06, 0.74, 7.0, 8.2, 9.1], "optB88-vdW": [-0.19, 0.78, 6.6, 7.9, 8.8], "RPBE": [-0.41, 0.69, 7.6, 8.7, 9.5], "bonds_at_the_saddle": "C–H 1.55 Å", "log10_prefactor": 14.8}, {"step": "CH3NC* → CH2NC* + H*", "times": "1/3", "rev-vdW-DF2": [0.39, 1.15, 0.5, 2.3, 3.6], "r²SCAN+rVV10": [0.45, 1.07, 1.3, 3.0, 4.2], "optB88-vdW": [0.44, 1.26, -0.7, 1.3, 2.8], "RPBE": [0.52, 1.57, -4.0, -1.4, 0.5], "bonds_at_the_saddle": "C–H 1.58 Å", "log10_prefactor": 12.4}, {"step": "CH2NC* → CHNC* + H*", "times": "1/3", "rev-vdW-DF2": [0.15, 0.7, 5.9, 7.0, 7.7], "r²SCAN+rVV10": [0.01, 0.5, 8.1, 8.7, 9.2], "optB88-vdW": [0.28, 0.85, 4.4, 5.7, 6.6], "RPBE": [0.62, 1.15, 1.2, 3.1, 4.4], "bonds_at_the_saddle": "C–H 1.67 Å", "log10_prefactor": 13.1}, {"step": "CHNC* → CN* + CH*", "times": "1/3", "rev-vdW-DF2": [-0.69, 0.4, 9.3, 10.0, 10.5], "r²SCAN+rVV10": [-0.89, 0.4, 9.3, 10.0, 10.6], "optB88-vdW": [-0.71, 0.38, 9.5, 10.2, 10.7], "RPBE": [-0.67, 0.38, 9.5, 10.2, 10.7], "bonds_at_the_saddle": "N–C 1.82 Å", "log10_prefactor": 13.5}, {"step": "NH2* → NH* + H*", "times": "1/3", "rev-vdW-DF2": [-0.38, 0.74, 7.2, 8.2, 9.0], "r²SCAN+rVV10": [-0.31, 0.8, 6.5, 7.7, 8.5], "optB88-vdW": [-0.32, 0.82, 6.3, 7.5, 8.3], "RPBE": [-0.23, 0.87, 5.7, 7.0, 8.0], "bonds_at_the_saddle": "N–H 1.36 Å", "log10_prefactor": 14.7}, {"step": "NH* → H* + N*", "times": "1/3", "rev-vdW-DF2": [0.29, 1.37, 0.8, 3.1, 4.7], "r²SCAN+rVV10": [0.36, 1.47, -0.3, 2.2, 3.9], "optB88-vdW": [0.32, 1.43, 0.2, 2.6, 4.3], "RPBE": [0.35, 1.4, 0.5, 2.8, 4.4], "bonds_at_the_saddle": "N–H 1.39 Å", "log10_prefactor": 15.1}, {"step": "CN* + H* → HCN*", "times": "1/3", "rev-vdW-DF2": [-0.07, 1.0, 3.3, 5.2, 6.5], "r²SCAN+rVV10": [0.06, 1.1, 2.3, 4.3, 5.7], "optB88-vdW": [-0.07, 1.02, 3.1, 5.0, 6.3], "RPBE": [-0.09, 1.0, 3.3, 5.2, 6.5], "bonds_at_the_saddle": "C–H 1.66 Å", "log10_prefactor": 13.9}, {"step": "C2* + H* → CHC*", "times": "2", "rev-vdW-DF2": [-0.51, 0.79, 5.5, 6.9, 7.9], "r²SCAN+rVV10": [-0.42, 0.86, 4.7, 6.3, 7.4], "optB88-vdW": [-0.53, 0.82, 5.1, 6.6, 7.6], "RPBE": [-0.57, 0.78, 5.6, 7.0, 7.9], "bonds_at_the_saddle": "C–H 1.46 Å", "log10_prefactor": 13.8}, {"step": "2 CHC* → CCHCHC*", "rev-vdW-DF2": [-0.29, 1.1, 1.1, 3.2, 4.6], "r²SCAN+rVV10": [-0.21, 1.11, 1.0, 3.1, 4.5], "optB88-vdW": [-0.34, 1.11, 1.0, 3.1, 4.6], "RPBE": [-0.37, 1.12, 0.9, 3.0, 4.5], "bonds_at_the_saddle": "C–C 1.98 Å", "log10_prefactor": 12.8}, {"step": "CH* + N* → HCN*", "times": "1/3", "rev-vdW-DF2": [-0.06, 1.17, 0.8, 3.0, 4.5], "r²SCAN+rVV10": [-0.3, 1.12, 1.3, 3.4, 4.9], "optB88-vdW": [-0.04, 1.19, 0.6, 2.8, 4.4], "RPBE": [-0.07, 1.19, 0.6, 2.9, 4.4], "bonds_at_the_saddle": "C–N 1.84 Å", "log10_prefactor": 13.3}, {"step": "HCN* → HCN(g)", "times": "2/3", "rev-vdW-DF2": [1.7, 1.7, -0.9, 2.2, 4.3], "r²SCAN+rVV10": [1.92, 1.92, -3.2, 0.3, 2.7], "optB88-vdW": [1.55, 1.55, 0.7, 3.5, 5.4], "RPBE": [0.83, 0.83, 8.3, 9.8, 10.8], "log10_prefactor": 17.1}]}]}, "competing_reactions": {"fastest_steps_of_each_reactant_and_ligand": {"NiCp2*": [{"step": "NiCp2* → Ni(Cp)* + (Cp)*", "values": "as above"}, {"step": "NiCp2* → Ni(cyclo[CCHCHCHCH])(Cp)* + H*", "rev-vdW-DF2": [-1.88, 0.82, 5.7, 7.0, 7.9], "r²SCAN+rVV10": [-1.97, 0.91, 4.8, 6.2, 7.3], "optB88-vdW": [-1.82, 0.93, 4.6, 6.1, 7.1], "RPBE": [-1.21, 1.05, 3.4, 5.0, 6.2], "bonds_at_the_saddle": "C–H 1.69 Å", "log10_prefactor": 14.2}, {"step": "NiCp2* + H* → Ni(Cp)* + CpH*", "note": "Its top isn't a converged saddle, but is held where a learned potential's was.", "rev-vdW-DF2": [-1.16, 5.4, 6.5, 7.3], "r²SCAN+rVV10": [-1.06, 0.61, 6.2, 7.2, 7.9], "optB88-vdW": [-1.27, 0.73, 4.9, 6.2, 7.0], "RPBE": [-1.0, 0.9, 3.1, 4.6, 5.7], "log10_prefactor": 12.5}, {"step": "NiCp2* → NiCp2(g)", "rev-vdW-DF2": [1.74, 1.74, -1.2, 2.0, 4.2], "r²SCAN+rVV10": [1.64, 1.64, 0.0, 2.9, 4.9], "optB88-vdW": [1.64, 1.64, -0.1, 2.9, 4.9], "RPBE": [-0.05, 0.0, 13.0, 13.1, 13.1], "log10_prefactor": 17.3}], "(CH3)2NNH2*": [{"step": "(CH3)2NNH2* → CH3N(CH2)NH2* + H*", "values": "as above"}, {"step": "(CH3)2NNH2* → (CH3)2NNH2(g)", "rev-vdW-DF2": [1.42, 1.42, 3.5, 6.0, 7.6], "r²SCAN+rVV10": [1.64, 1.64, 1.2, 4.0, 6.0], "optB88-vdW": [1.47, 1.47, 3.0, 5.5, 7.3], "RPBE": [0.17, 0.17, 13.0, 13.1, 13.1], "log10_prefactor": 18.4}], "(Cp)*": [{"step": "(Cp)* → CHCHCHCHCH*", "rev-vdW-DF2": [0.52, 0.9, 3.6, 5.2, 6.3], "r²SCAN+rVV10": [0.49, 0.91, 3.6, 5.1, 6.3], "optB88-vdW": [0.61, 0.97, 2.9, 4.6, 5.8], "RPBE": [0.7, 1.02, 2.4, 4.2, 5.4], "bonds_at_the_saddle": "C–C 2.04 Å", "log10_prefactor": 13.2}, {"step": "(Cp)* → cyclo[CCHCHCHCH]* + H*", "rev-vdW-DF2": [0.67, 1.19, 2.2, 4.2, 5.6], "r²SCAN+rVV10": [1.25, 1.6, 3.7, 5.1], "optB88-vdW": [0.72, 1.24, 1.6, 3.7, 5.2], "RPBE": [0.74, 1.28, 1.2, 3.4, 4.9], "bonds_at_the_saddle": "C–H 1.89 Å", "log10_prefactor": 14.7}]}, "the_precursor_alone": {"about": "One dose and purge of the precursor on the clean face at 400 °C, in rev-vdW-DF2's simulation.", "gases_given_off_less_taken_up_per_nm2": {"H2(g)": 4.8, "NiCp2(g)": -1.7, "C2H2(g)": 0.012}, "left_on_each_nm2": {"CCHCHC*": 1.9, "CCHCCHC*": 0.88, "CCHC*": 0.85, "CHCCHC*": 0.72}, "one_of_its_routes": "NiCp2(g) → Ni(s) + 2 CCHCCHC* + 3 H2(g)", "steps": [{"step": "NiCp2(g) → NiCp2*", "values": "as above"}, {"step": "NiCp2* → Ni(Cp)* + (Cp)*", "values": "as above"}, {"step": "Ni(Cp)* → Ni* + (Cp)*", "values": "as above"}, {"step": "(Cp)* → CHCHCHCHCH*", "times": "2", "values": "as above"}, {"step": "CHCHCHCHCH* → CHCHCCHCH* + H*", "times": "2", "rev-vdW-DF2": [-0.2, 0.35, 10.6, 11.0, 11.4], "r²SCAN+rVV10": [-0.29, 0.24, 11.8, 12.1, 12.2], "optB88-vdW": [-0.19, 0.39, 10.2, 10.7, 11.1], "RPBE": [-0.16, 0.39, 10.1, 10.7, 11.1], "bonds_at_the_saddle": "C–H 1.65 Å", "log10_prefactor": 14.1}, {"step": "CHCHCCHCH* → CHCHCCHC* + H*", "times": "2", "rev-vdW-DF2": [0.1, 0.72, 6.6, 7.8, 8.6], "r²SCAN+rVV10": [0.14, 0.75, 6.3, 7.5, 8.4], "optB88-vdW": [0.15, 0.77, 6.0, 7.3, 8.2], "RPBE": [0.17, 0.8, 5.7, 7.0, 7.9], "bonds_at_the_saddle": "C–H 1.79 Å", "log10_prefactor": 14.1}, {"step": "CHCHCCHC* → CCHCCHC* + H*", "times": "2", "rev-vdW-DF2": [0.12, 0.75, 6.4, 7.6, 8.4], "r²SCAN+rVV10": [0.19, 0.8, 5.8, 7.1, 8.0], "optB88-vdW": [0.17, 0.81, 5.8, 7.1, 8.0], "RPBE": [0.2, 0.84, 5.4, 6.8, 7.8], "bonds_at_the_saddle": "C–H 1.80 Å", "log10_prefactor": 14.2}, {"step": "2 H* → H2*, with no saddle by assumption", "times": "3", "note": "Many starts of H2* fell apart as they relaxed on the learned potential PET-MAD, so the simulation lets it split and rejoin with no saddle, beside any path that has one. DFT didn't test that.", "reaction_energy_eV": {"rev-vdW-DF2": 0.82, "r²SCAN+rVV10": 0.85, "optB88-vdW": 0.79, "RPBE": 0.76}}, {"step": "H2* → H2(g)", "times": "3", "rev-vdW-DF2": [0.26, 0.26, 11.8, 12.2, 12.4], "r²SCAN+rVV10": [0.35, 0.35, 10.9, 11.4, 11.7], "optB88-vdW": [0.2, 0.2, 12.5, 12.7, 12.9], "RPBE": [0.0, 0.0, 13.0, 13.1, 13.1], "log10_prefactor": 14.4}, {"step": "Ni* → Ni(s)", "values": "as above"}]}, "by_thermodynamics": {"about": "Each reactant's most favourable overall reaction by itself or with the film, whatever its rate, among the calculated solids and this network's gases, by rev-vdW-DF2's free energy at 300 °C.", "NiCp2": {"reaction": "NiCp2(g) → Ni(s) + 15/2 C(s) + 5/2 CH4(g)", "electronic energy, and free energy at 200, 300 and 400 °C with each gas at 1 bar, in eV": {"rev-vdW-DF2": [-5.53, -6.18, -6.31, -6.42], "r²SCAN+rVV10": [-5.37, -6.02, -6.15, -6.26], "optB88-vdW": [-5.64, -6.3, -6.43, -6.54], "RPBE": [-4.35, -5.0, -5.13, -5.24]}, "agreement": "The functionals agree on the sign at 300 °C, where they differ by up to 1.30 eV, or 22% of its mean size."}, "(CH3)2NNH2": {"reaction": "(CH3)2NNH2(g) → N2(g) + 2 CH4(g)", "electronic energy, and free energy at 200, 300 and 400 °C with each gas at 1 bar, in eV": {"rev-vdW-DF2": [-1.71, -3.26, -3.54, -3.81], "r²SCAN+rVV10": [-1.76, -3.32, -3.59, -3.87], "optB88-vdW": [-1.83, -3.38, -3.66, -3.94], "RPBE": [-2.3, -3.86, -4.13, -4.41]}, "agreement": "The functionals agree on the sign at 300 °C, where they differ by up to 0.59 eV, or 16% of its mean size."}}, "decomposition_in_the_gas": {"method": "Single points in Gaussian bases in our DFT code, on PBE0-D3(BJ) structures, for the single steps that a search with the learned potential OrbMol-v2 found likeliest. Saddles have transition-state theory's rates, and bonds that break without one a ceiling, from rejoining at every collision. The rates are for 10 Pa of the vapour in 100 Pa of N2, and are forward ones alone, so less is lost where the products rejoin. Surfaces, chains and routes of several steps aren't counted, and can be far faster. Against 5 measured rates of silanes' and aluminium alkyls' eliminations at high pressure, the rates were off by a mean factor of 18.1 in ωB97M-V, 19.8 in PBE0-D3(BJ) and 86.0 in r²SCAN-D4. As free-energy barriers, in ωB97M-V, 8 differences between them of over 0.2 eV (0.68 on average) were 29% off, and 100% had the right sign. So ωB97M-V missed our pass mark (tenfold, with differences under 50% off and 85% right in sign). No transition metal's rate was checked, nor the slowing at low pressure. These rates aren't in the simulation.", "NiCp2": {"fastest_at_400_°C": "NiCp2 → NiCp + Cp", "doubts": ["Some of these results are doubtful; see the notes after them."], "log10 of a ceiling on the calculated channels' forward rate per second at 200, 300 and 400 °C": {"ωB97M-V": [-16.3, -10.0, -5.5], "PBE0-D3(BJ)": [-17.3, -10.8, -6.2], "r²SCAN-D4": [-20.6, -13.5, -8.5], "ωB97M(2)": [-19.8, -12.8, -7.9], "CCSD(T)": [-20.6, -13.5, -8.5]}, "notes_on_the_results": {"doubts": ["ωB97M-V's energy of NiCp2 → NiCp + Cp is 38 kJ/mol below CCSD(T)'s 390 (both electronic), so the main value is unsure."]}}, "(CH3)2NNH2": {"fastest_at_400_°C": "(CH3)2NNH2 → N(CH3)2 + NH2", "log10 of a ceiling on the calculated channels' forward rate per second at 200, 300 and 400 °C": {"ωB97M-V": [-9.6, -4.9, -1.7], "PBE0-D3(BJ)": [-8.5, -4.0, -1.1], "r²SCAN-D4": [-6.3, -2.5, 0.1], "ωB97M(2)": [-10.2, -5.3, -2.0], "CCSD(T)": [-9.4, -4.7, -1.6]}}}}, "simulated_growth": {"about": "Simulated every 25 °C. Growth is the metal's atoms a nm² in the last cycle, and counts from 0.15. It's unlimited, as in chemical vapour deposition, if it's over 30 or if a dose of the precursor by itself still deposits over a quarter as much after 200 to 1,900 s of it, on the shared steps, which lack any traps or routes that this cycle's add. That deposit may then still be changing, by tenfold or more. What one reactant deposits otherwise is named at about that share, and etching is a net loss of the metal. Such rates assume an endless supply of gas. Self-limited growth needn't be saturated, since the cycle may clear the residues that stop a reactant by itself. A window is where growth is self-limited, the metal's share of the deposit is within 9 at.% of the film's, the precursor doesn't go on depositing with its residues, and no foreign solid is named. One is named only if it's favoured at the end of every dose (in unlimited growth, of the precursor's), among the elements and the incomplete set of compounds, nearly all binary, that were calculated. The face also has to hold over one atom a nm² of each of its foreign elements, even if only in whole ligands, so a solid may be favoured within a window too. Of several, the one that gains most for each of its atoms is named, though another may be more stable. Where the cycles swing, and no solid passes that test in all of them, one that passes it in over half of them is named. All four functionals put every checked deposition from a halide, a carbonyl or RuO4 too far uphill, by about half of its enthalpy's mean size, so a lack of growth, or etching, may be false even where they agree.", "doubt": "The precursor's carbon has no sink in the model's main runs, so any that stays shuts the face, and limits the growth by assumption. A lack of deposition by the precursor alone, or a window's upper end, is therefore no sign that it's stable. In the other limit, if its carbon can also become graphite with no barrier, which may be too easy, the precursor alone first goes on depositing at 275 °C in rev-vdW-DF2. Only bare C atoms and chains become graphite, so any other fragments can jam the face, and delay that by over 100 K.", "rev-vdW-DF2": {"outcomes": {"50 to 650 °C": "no growth of Ni, with solid C favoured"}, "°C": [100, 150, 200, 250, 300, 350, 400], "Ni in a cycle": [0, 0, 0, 0, 0, 0, 0], "Ni from the precursor alone, with no sink for its carbon": [0, 0, 0, 0, 0, 0, 0], "Ni from the precursor alone, if its residues can form solids, and its carbon graphite, with no barrier": [0, 0, 0, 0, 2.0, 6.4, 100], "earlier_cycles_that_did_grow_where_the_last_doesn't,_if_ten_or_more": {"50 °C": 11}, "where_the_layer_swings_from_cycle_to_cycle_so_that_the_last_ones'_mean_is_given": "600 to 625 °C", "C left in broken ligands by its first dose": [15, 16, 16, 17, 17, 17, 17], "at_400_°C_where_the_cycles_give_no_growth": {"left_on_each_nm2": {"CCHC*": 1.5, "CCHCCHC*": 1.4, "CCHCHC*": 1.0, "CHCCHC*": 0.36}, "most_limiting_step": "C2H2* → C2H2(g), in the dose and purge of (CH3)2NNH2. Its barrier on the bare face is 2.83 eV. Made ten times faster both ways, it raises the growth a few cycles later from 0.0018 to 0.0031, the most of 28 tried that pile up no residue. Over the last 20 of 200 more cycles the mean growth is 0.016 with that haste, and 0.0014 without."}}, "r²SCAN+rVV10": {"outcomes": {"50 to 650 °C": "no growth of Ni, with solid C favoured"}, "°C": [100, 150, 200, 250, 300, 350, 400], "Ni in a cycle": [0.04, 0, 0, 0, 0, 0, 0], "Ni from the precursor alone, with no sink for its carbon": [0.0055, 0, 0, 0, 0, 0, 0], "Ni from the precursor alone, if its residues can form solids, and its carbon graphite, with no barrier": [0.0056, 0, 0, 1.1, 3.1, 33, 460], "where_the_layer_swings_from_cycle_to_cycle_so_that_the_last_ones'_mean_is_given": "500 to 575 °C", "C left in broken ligands by its first dose": [13, 16, 17, 17, 17, 17, 17], "at_400_°C_where_the_cycles_give_no_growth": {"left_on_each_nm2": {"CCHCCHC*": 2.1, "CCHCHC*": 1.1, "CHCCHC*": 0.31, "CCHC*": 0.29}, "most_limiting_step": "C2H2* → C2H2(g), in the dose and purge of (CH3)2NNH2. Its barrier on the bare face is 2.99 eV. Made ten times faster both ways, it raises the growth a few cycles later from 0.00074 to 0.002, the most of 21 tried that pile up no residue. Over the last 20 of 200 more cycles the mean growth is 0.0059 with that haste, and 0.00068 without."}}, "optB88-vdW": {"outcomes": {"50 to 650 °C": "no growth of Ni, with solid C favoured"}, "°C": [100, 150, 200, 250, 300, 350, 400], "Ni in a cycle": [0, 0, 0, 0, 0, 0, 0.01], "Ni from the precursor alone, with no sink for its carbon": [0, 0, 0, 0, 0, 0, 0], "Ni from the precursor alone, if its residues can form solids, and its carbon graphite, with no barrier": [0, 0, 0, 0, 1.9, 6.5, 92], "C left in broken ligands by its first dose": [14, 16, 16, 16, 16, 17, 17], "at_400_°C_where_the_cycles_give_no_growth": {"left_on_each_nm2": {"CCHCHC*": 1.8, "CCHCCHC*": 1.1, "CCHC*": 0.8, "CHCCHC*": 0.31}, "most_limiting_step": "C2H2* → C2H2(g), in the dose and purge of (CH3)2NNH2. Its barrier on the bare face is 2.65 eV. Made ten times faster both ways, it raises the growth a few cycles later from 0.01 to 0.06, the most of 31 tried that pile up no residue. Over the last 20 of 200 more cycles the mean growth is 0.06 with that haste, and 0.01 without."}}, "RPBE": {"outcomes": {"50 to 650 °C": "no growth of Ni"}, "°C": [100, 150, 200, 250, 300, 350, 400], "Ni in a cycle": [0, 0, 0, 0, 0, 0, 0], "Ni from the precursor alone, with no sink for its carbon": [0, 0, 0, 0, 0, 0, 0], "Ni from the precursor alone, if its residues can form solids, and its carbon graphite, with no barrier": [0, 0, 0, 0, 0, 0, 0], "C left in broken ligands by its first dose": [0, 0, 0, 0, 0, 0, 0], "at_400_°C_where_the_cycles_give_no_growth": {"left_on_each_nm2": {}, "most_limiting_step": "NiCp2* → Ni(Cp)* + (Cp)*, in the dose and purge of NiCp2. Its barrier on the bare face is 0.67 eV. Made ten times faster both ways, it raises the growth a few cycles later from 6.3e-06 to 5.7e-05, the most of 37 tried that pile up no residue. Over the last 20 of 200 more cycles the mean growth is 5.6e-05 with that haste, and 6.2e-06 without."}}, "rev-vdW-DF2, if every adsorbate crowds every other": {"50 to 525 °C": "no growth of Ni, with solid C favoured", "550 to 575 °C": "self-limited growth, with solid C favoured", "600 °C": "no growth of Ni, with solid C favoured", "625 to 650 °C": "self-limited growth, with solid C favoured"}}, "one_simulated_cycle": {"about": "Cycle 100 of rev-vdW-DF2's simulation at 400 °C, on each nm². Only the largest amounts are given.", "doses": [{"dose": "NiCp2", "gases_given_off_less_taken_up": {}, "left_after_its_purge": {"CCHC*": 1.5, "CCHCCHC*": 1.4, "CCHCHC*": 1.1, "CHCCHC*": 0.36}}, {"dose": "(CH3)2NNH2", "gases_given_off_less_taken_up": {"C2H2(g)": 0.006}, "left_after_its_purge": {"CCHC*": 1.5, "CCHCCHC*": 1.4, "CCHCHC*": 1.0, "CHCCHC*": 0.36}}]}, "simulated_window_up_to_400_°C": {"rev-vdW-DF2": "none", "r²SCAN+rVV10": "none", "optB88-vdW": "none", "RPBE": "none", "agreement": "No functional has one.", "rev-vdW-DF2, if every adsorbate crowds every other": "none"}}